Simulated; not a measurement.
{"formula": "Li2GeO3", "space_group": "Cmc2_1", "property": "surface energy and band edges", "of": {"face": "(1 0 0)", "termination": "Li, with O at 0.21 Å beneath it as cut"}, "method": {"name": "r²SCAN on a slab, with HSE06 for the band edges that are marked so", "program": "dft", "known_error": "In our tests on ten faces, ionisation energies were on average 0.4 eV off in HSE06 and 0.8 in r²SCAN, and up to 1.1 and 1.7 too low (MgO), and seven faces' affinities 0.3 and 0.4 eV off on average, and up to 0.9 and 1.2; the surface energy is untested."}, "notes": ["The cut breaks 15.1 Li–O (1.93 Å) bonds per nm², for the two new faces together.", "The slab is bare and stoichiometric. A learned potential (PET-OMat) chose its cut and starting positions, from which r²SCAN relaxed it, with its middle held. A reconstruction may have been missed.", "The remaining notes are on the crystal's structure and ground state.", "The gap in r²SCAN is typically 20 to 30% too narrow, by our tests."], "caution": "The crystal's structure or ground state is in some doubt; see the notes after the results.", "values": {"surface_energy_J_per_m2": 0.66, "ionisation_energy_eV": 6.51, "electron_affinity_eV": 2.03, "ionisation_energy_hse06_eV": 7.39, "electron_affinity_hse06_eV": 1.72, "gap_at_face_eV": 4.48, "tensile_surface_stress_averaged_over_directions_N_per_m": 0.2, "outer_atoms_move_out_from_slab_middle_A": {"Li": -0.13}}, "structure": {"cell": {"a": 9.583, "b": 5.449, "c": 4.852}, "sites": [["Li", "8b", 0.1755, 0.158, 0], ["Ge", "4a", 0, 0.3209, 0.4912], ["O", "4a", 0, 0.3655, 0.8621], ["O", "8b", 0.1532, 0.1813, 0.3974]], "relaxed_in": "r²SCAN", "starting_structure": "a measured one from the Crystallography Open Database", "slab": {"atoms": 60, "thickness_A": 24.0, "surface_cell": {"a": 4.85, "b": 5.45, "gamma": 90.0}}}, "ground_state": {"method": "r²SCAN", "program": "dft", "energy_above_hull_meV_per_atom": 5, "magnetic_order": "none"}, "notes_on_the_results": {"notes": ["The remaining notes are on the crystal's structure and ground state.", "The crystal lies 5 meV per atom above another structure of this formula, one built by analogy with a form of Li₂SnO₃, in space group C2/c."]}, "run_times": {"this_property": ["The learned potential PET-OMat, first guess at the structure, which DFT may not use (12 atoms): 8 s on 4 vCPUs (Intel Xeon).", "The learned potential PET-OMat, screening and relaxations of candidate slabs, 3 runs (at most 128 atoms): from 2.1 min (1 face) to 9.7 min (12 faces) on 16 vCPUs (AMD EPYC), summing to 14 min.", "r²SCAN relaxation in a fixed cell (36 atoms, 12 k-points, cell with vacuum, 5 steps): 27 s on 4 vCPUs (AMD EPYC 9R45).", "r²SCAN relaxation in a fixed cell, 5 runs (cell with vacuum): from 16 s (36 atoms, 12 k-points, 5 steps) to 25 s (72 atoms, 8 k-points, 5 steps) on 16 vCPUs (AMD EPYC), summing to 99 s.", "r²SCAN single point, 7 runs: from 10 s (12 atoms, 120 k-points) to 48 s (36 atoms, 20 k-points, cell with vacuum) on 4 vCPUs, summing to 2.4 min.", "r²SCAN single point, 5 runs (cell with vacuum): from 14 s (36 atoms, 20 k-points) to 26 s (72 atoms, 15 k-points) on 16 vCPUs (AMD EPYC), summing to 98 s.", "r²SCAN single point with band energies, 3 runs (cell with vacuum): from 45 s to 46 s (both of those: 60 atoms, 20 k-points, bands at 28 k-points) on 16 vCPUs (AMD EPYC), summing to 2.3 min.", "r²SCAN single point with band energies, 2 runs (12 atoms, bands at 1 k-point): 7 s (64 k-points) and 8 s (48 k-points) on 4 vCPUs (AMD EPYC).", "HSE06 single point with band energies (12 atoms, 48 k-points, bands at 3 k-points): 14 s on 16 vCPUs (AMD EPYC).", "HSE06 single point, 3 runs (cell with vacuum): from 25 s (36 atoms, 9 k-points) to 57 s (48 atoms, 6 k-points) on 16 vCPUs (AMD EPYC), summing to 1.9 min.", "Together these used 6.0 vCPU-hours.", "These runs were for 3 cuts of its faces together."]}}